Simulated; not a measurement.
{"what": "the Ge 2p and Si 2p XPS lines at a defect", "defect": "a vacancy of Ge", "place": "7.8 Å into the Si₀.₅Ge₀.₅ from interface 1, the (001) interface of Si₀.₅Ge₀.₅ under Si", "stack": "Si₀.₅Ge₀.₅ on Si(001)", "series": ["XPS lines: the Ge vacancy in a stack of Si₀.₅Ge₀.₅ on Si(001), by its depth at interface 1, the (001) interface of Si₀.₅Ge₀.₅ under Si"], "model": "The clean cell has 240 atoms and is 12.2 × 12.2 Å in the plane. It repeats 17 Å of Si₀.₅Ge₀.₅ and 16 Å of Si, with no vacuum. The cell is a coherent (001) superlattice of 17 Å of Si₀.₅Ge₀.₅ and 16 Å of Si, with Si's r²SCAN lattice constant in the plane (a = 5.444 Å). The Si₀.₅Ge₀.₅ is compressed by 1.9%. The alloy is quasi-random, with nearly its mean composition in each plane, and its band edges are those of a small cell that was chosen to match larger random ones'. It was built from the ideal lattices, and r²SCAN relaxed its atoms and, with the alloy ordered, its period.", "method": "XPS binding energies by ΔSCF in VASP 6.6.1, with plane waves to 420 eV and PAW potentials, in the screened hybrid HSE06, the meta-GGA r²SCAN and the GGA PBEsol, each self-consistent. A binding energy is the total energy with one core electron taken from one atom, less the ground state's, with the atoms held. The valence electrons relax about the hole. The hole is spherical and has no spin, and the other core electrons are frozen, so there are no multiplets, spin–orbit splittings, satellites or widths. The structures were relaxed beforehand in our DFT code's HSE06. The runs have the one k-point (¼, ¼, ¼). The electron leaves the cell, and the hole's periodic images are removed by this study's own solution of Komsa and Pasquarello's model, with the layers' calculated optical permittivities. That leaves a lone hole at its nearest interface, with the thick layer on each side going on for ever, and with any layer of under 8.5 Å between them as it is. No layer has free carriers. The defect has the lowest form that a search found near its site, from starts that were built by rule or proposed by learned potentials. It's named as it was built, and its bonds show what it became. Only a few of the added and near atoms have a hole. Most near ones were picked for a bond to an added atom or for the largest change of their potential in our DFT code, so they aren't typical. Each charge has the spin that a search for lower electronic states found in our DFT code, and keeps it with the hole. Of the charges that stayed at the defect, those given are up to three that HSE06 has lowest as the Fermi level crosses the gap of Si₀.₅Ge₀.₅, with the one at its top, and the neutral one of a bare O vacancy. None under −4 was tried, and those over +4 only for some impurities and added protons. The defect's own images are removed by that model too, with static permittivities, and its cell is lined up with the clean stack at the far atoms. The PAW files are Ge_d_GW and Si_GW. VASP's warning from BRMIX comes once, as a charged cell's run starts from neutral atoms' densities, and is harmless there. Where mixing didn't settle, a run went on by direct minimisation, and any error from FEXCP is that first try's.", "known_errors": "Against measurements, this study's HSE06 values (r²SCAN's at metals) were off on average by 0.32 eV (28.4%) in 55 shifts of atoms at interfaces or defects (with the right sign in 50 of the 51 of 0.3 eV or more), 0.33 eV (12.1%) in 16 shifts between layers (with the right sign in 16 of the 16 of 0.3 eV or more) and 0.42 eV (42% of a typical shift of 1 eV) in 38 lines counted from another element's or from a metal's Fermi level. Our marks are 25% with nine right signs in ten for each of the first two groups, and 0.5 eV for the third. By those, the first misses. Without GeO₂'s values, whose miss led us to change Ge's PAW file, the first group was 0.29 eV (26.6%) off, and the first misses. 49 more measured values have no calculated one. A measured peak's assignment to a bonding is itself often inferred, and some were measured on another shell, as Ga's and Ge's 3d. Of the shifts in the first two groups, Ge's 5 were 0.70 eV (39%) off, too small; Si's 36 were 0.20 eV (10.8%) off. As a test of the frozen core, HSE06's shifts between gas molecules were set against all-electron ΔSCF in PySCF: Ge 2p was, on average over 4 shifts, 0.04 eV (1%) too large; Si 2p was, on average over 5 shifts, 0.26 eV (12%) too large. In r²SCAN, a cell of twice the area moved six shifts in three clean stacks by up to 0.04 eV (4% of a shift of 1 eV), and a 4 × 4 mesh of k-points by up to 0.01. A shift between two layers includes this model's interface dipole. Its error can only be judged from the band offsets, which have the functional's own error too. In our DFT code's HSE06 its barrier for holes from Si₀.₅Ge₀.₅ into Si, as a mean over its interfaces, is 0.15 eV (42%) over one laboratory's measurement. Over this study's defects the size checks average 0.02, 0.03 and 0.07 eV at charges 0, ±1 and ±2 (about 9, 3 and 6% of the initial-state changes), though far-reaching forms have none. At ±3 and ±4, where few have one, the correction for the defect's images averages 0.4 eV (25%). No higher charge has one, so those are the least sure. ", "notes": ["An unpaired electron splits the lines of the atoms that it lies on, and the values are of the mean.", "No value is given where the hole moves an electron from one of the defect's orbitals to another, which sudden photoemission need not do. That is so in HSE06 and r²SCAN for Si54 in charge −1.", "No value is given where the hole pulls an empty level under the filled ones, and draws electrons into it, which sudden photoemission need not do. That is so in PBEsol for Si54 in charge −1."], "conventions": "A shift is positive where the binding energy is higher, and counts from a layer's mean line in the clean stack: Ge 2p and Si 2p from that of the Si₀.₅Ge₀.₅. A mean line is that of the layer's regular inner atoms, with their mean initial state and the mean screening of up to three of them. A shift's initial-state part is that of the core's Kohn–Sham level in the ground state, and its final-state part is the rest, which comes from how the hole is screened. Each binding energy is calculated as a difference from the same line in a gas, and put on an absolute scale by the measured Si 2p at 107.3 eV in SiH₄ (as given in Ozaki, arXiv:1607.05544, 2016). A shift uses no measured value. The valence edge of Si₀.₅Ge₀.₅ is its bulk's, at the layer's middle in the clean stack, in each functional's own bands, and a crystal's includes spin–orbit coupling. Its distance from this cell's last filled level is our DFT code's, with r²SCAN's for PBEsol. A measurement from the Fermi level is higher by that level's height over the edge. An IAO charge is an atom's charge in our DFT code's intrinsic atomic orbitals, in HSE06, without the hole. Atoms keep their numbers in the clean stack. A depth counts from the plane that divides two layers, which an interface's own atoms can lie on either side of. Interface 1 is the (001) interface of Si₀.₅Ge₀.₅ under Si. Interface 2 is the (001) interface of Si under Si₀.₅Ge₀.₅. Added atoms follow the last. A change is an atom's binding energy with the defect, less its own in the clean stack. Places in Å count from the defect's centre, with z across the layers. A size check is what a cell of twice the area, relaxed again, would add to a line's initial-state part, going by the potential at that atom in our DFT code's HSE06. The values don't include it.", "mean_lines_of_the_clean_stack": [{"line": "Si 2p", "layer": "Si₀.₅Ge₀.₅", "inner_atoms": 40, "of_which_a_hole_counts_in_the_mean": 1, "shift_eV": "the zero", "Si 2p binding energy from the valence edge of Si₀.₅Ge₀.₅, eV": {"HSE06": 99.62, "r²SCAN": 99.75, "PBEsol": 100.04}, "standard_deviation_of_their_initial_state_shifts_in_PBEsol_eV": 0.05, "slope_of_the_layer's_initial_state_shifts_along_z_in_PBEsol_eV_per_nm": 0.0, "part of the line that is screening by the other layers, in the continuum model, eV": 0.0}, {"line": "Ge 2p", "layer": "Si₀.₅Ge₀.₅", "inner_atoms": 40, "of_which_a_hole_counts_in_the_mean": 1, "shift_eV": "the zero", "Ge 2p binding energy from the valence edge of Si₀.₅Ge₀.₅, less that of gaseous GeH₄ from the vacuum, eV": {"HSE06": -7.73, "r²SCAN": -7.6, "PBEsol": -7.36}, "standard_deviation_of_their_initial_state_shifts_in_PBEsol_eV": 0.02, "slope_of_the_layer's_initial_state_shifts_along_z_in_PBEsol_eV_per_nm": 0.0, "part of the line that is screening by the other layers, in the continuum model, eV": 0.0}, {"line": "Si 2p", "layer": "Si", "inner_atoms": 80, "of_which_a_hole_counts_in_the_mean": 1, "shift_eV": {"HSE06": 0.0, "r²SCAN": 0.0, "PBEsol": 0.0}, "Si 2p binding energy from the valence edge of Si₀.₅Ge₀.₅, eV": {"HSE06": 99.62, "r²SCAN": 99.74, "PBEsol": 100.04}, "standard_deviation_of_their_initial_state_shifts_in_PBEsol_eV": 0.01, "slope_of_the_layer's_initial_state_shifts_along_z_in_PBEsol_eV_per_nm": 0.0, "part of the line that is screening by the other layers, in the continuum model, eV": 0.0}], "the_same_atoms_in_the_clean_stack": [{"atom": "Ge74", "place": "6.4 Å into the Si₀.₅Ge₀.₅ from interface 1", "bonds_angstrom": {"Si67": 2.371, "Ge84": 2.425, "Ge64": 2.427, "Ge87": 2.431}, "iao_charge": -0.02, "Ge 2p shift, eV": {"HSE06": 0.0, "r²SCAN": 0.0, "PBEsol": 0.0}, "parts_of_PBEsol's_shift_eV": {"initial_state": 0.01, "final_state": -0.01}}, {"atom": "Si54", "place": "7.7 Å into the Si₀.₅Ge₀.₅ from interface 2", "bonds_angstrom": {"Si47": 2.333, "Si66": 2.345, "Si43": 2.345, "Ge64": 2.387}, "iao_charge": 0.02, "Si 2p shift, eV": {"HSE06": -0.07, "r²SCAN": -0.07, "PBEsol": -0.07}, "parts_of_PBEsol's_shift_eV": {"initial_state": -0.1, "final_state": 0.03}}, {"atom": "Ge79", "place": "6.3 Å into the Si₀.₅Ge₀.₅ from interface 1", "bonds_angstrom": {"Si68": 2.381, "Si83": 2.386, "Ge89": 2.427, "Ge64": 2.43}, "iao_charge": -0.04, "Ge 2p shift, eV": {"HSE06": -0.01, "r²SCAN": 0.0, "PBEsol": -0.01}, "parts_of_PBEsol's_shift_eV": {"initial_state": 0.0, "final_state": -0.01}}], "with_the_defect": [{"charge": "0", "net_spin_moment_mu_B": 0, "Fermi levels at which our DFT code's HSE06 has it lowest of the charges that stayed at the defect, in eV over the valence edge of Si₀.₅Ge₀.₅ where that layer comes nearest, in a gap of 0.73 eV": [0.0, 0.34], "place": "7.8 Å into the Si₀.₅Ge₀.₅ from interface 1", "atoms_with_a_hole": [{"atom": "Ge74", "which": "2.1 Å from the defect's centre", "place": "6.3 Å into the Si₀.₅Ge₀.₅ from interface 1", "bonds_angstrom": {"Ge84": 2.449, "Ge87": 2.456, "Si67": 2.522}, "bond_angles_degrees": [100, 100, 104], "iao_charge": -0.04, "Ge 2p shift, eV": {"HSE06": -0.06, "r²SCAN": -0.18, "PBEsol": -0.2}, "parts_of_PBEsol's_shift_eV": {"initial_state": 0.07, "final_state": -0.27}, "change_eV": {"HSE06": -0.06, "r²SCAN": -0.18, "PBEsol": -0.2}, "parts_of_PBEsol's_change_eV": {"initial_state": 0.06, "final_state": -0.26}, "size_check_eV": 0.0}, {"atom": "Si54", "which": "2.0 Å from the defect's centre", "place": "7.7 Å into the Si₀.₅Ge₀.₅ from interface 2", "bonds_angstrom": {"Si47": 2.344, "Si43": 2.355, "Si66": 2.485}, "bond_angles_degrees": [100, 101, 105], "iao_charge": -0.02, "Si 2p shift, eV": {"HSE06": -0.01, "r²SCAN": -0.14, "PBEsol": -0.14}, "parts_of_PBEsol's_shift_eV": {"initial_state": 0.22, "final_state": -0.36}, "change_eV": {"HSE06": 0.05, "r²SCAN": -0.07, "PBEsol": -0.07}, "parts_of_PBEsol's_change_eV": {"initial_state": 0.32, "final_state": -0.39}, "size_check_eV": 0.02}, {"atom": "Ge79", "which": "2.1 Å from the defect's centre", "place": "6.3 Å into the Si₀.₅Ge₀.₅ from interface 1", "bonds_angstrom": {"Si83": 2.41, "Ge89": 2.447, "Si68": 2.528}, "bond_angles_degrees": [99, 103, 103], "iao_charge": -0.06, "Ge 2p shift, eV": {"HSE06": -0.11, "r²SCAN": -0.24, "PBEsol": -0.26}, "parts_of_PBEsol's_shift_eV": {"initial_state": 0.03, "final_state": -0.29}, "change_eV": {"HSE06": -0.11, "r²SCAN": -0.23, "PBEsol": -0.25}, "parts_of_PBEsol's_change_eV": {"initial_state": 0.03, "final_state": -0.28}, "size_check_eV": -0.01}], "near_atoms_angstrom": {"Si59": [1.38, 0.47, -1.37], "Si54": [-1.41, -0.46, -1.39], "Ge74": [-0.46, 1.4, 1.45], "Ge79": [0.47, -1.38, 1.49], "Si66": [-3.35, -1.09, 0.03], "Si68": [1.2, -3.36, 0.09], "Ge69": [3.38, 1.17, 0.04], "Si67": [-1.15, 3.39, 0.07], "Si49": [2.39, -1.17, -2.71], "Si47": [-2.4, 1.18, -2.74], "Si43": [-1.24, -2.36, -2.76], "Ge44": [1.22, 2.43, -2.74], "Si83": [-1.17, -2.35, 2.96], "Ge87": [-2.43, 1.18, 2.9], "Ge84": [1.23, 2.44, 2.89], "Ge89": [2.45, -1.18, 2.91], "Ge58": [-0.55, -4.15, -1.35]}, "PBEsol's initial-state changes of the near atoms' lines, with no hole, eV": {"Si59 2p": 0.33, "Si54 2p": 0.32, "Ge74 2p": 0.06, "Ge79 2p": 0.03, "Si66 2p": 0.27, "Si68 2p": 0.26, "Ge69 2p": 0.08, "Si67 2p": 0.26, "Si49 2p": -0.07, "Si47 2p": -0.07, "Si43 2p": -0.06, "Ge44 2p": -0.07, "Si83 2p": -0.1, "Ge87 2p": -0.1, "Ge84 2p": -0.09, "Ge89 2p": -0.09, "Ge58 2p": -0.03}}, {"charge": "−1", "net_spin_moment_mu_B": 1, "hirshfeld_spins_in_dft's_HSE06": {"Ge74": 0.18, "Ge79": 0.18}, "Fermi levels at which our DFT code's HSE06 has it lowest of the charges that stayed at the defect, in eV over the valence edge of Si₀.₅Ge₀.₅ where that layer comes nearest, in a gap of 0.73 eV": [0.34, 0.47], "place": "7.8 Å into the Si₀.₅Ge₀.₅ from interface 1", "atoms_with_a_hole": [{"atom": "Ge74", "which": "2.0 Å from the defect's centre", "place": "6.5 Å into the Si₀.₅Ge₀.₅ from interface 1", "bonds_angstrom": {"Ge84": 2.458, "Ge87": 2.463, "Si67": 2.464}, "bond_angles_degrees": [100, 100, 100], "iao_charge": -0.14, "Ge 2p shift, eV": {"HSE06": -0.76, "r²SCAN": -0.77, "PBEsol": -0.69}, "parts_of_PBEsol's_shift_eV": {"initial_state": -0.49, "final_state": -0.2}, "change_eV": {"HSE06": -0.76, "r²SCAN": -0.77, "PBEsol": -0.69}, "parts_of_PBEsol's_change_eV": {"initial_state": -0.51, "final_state": -0.18}, "size_check_eV": 0.0}, {"atom": "Si54", "which": "2.0 Å from the defect's centre", "place": "7.7 Å into the Si₀.₅Ge₀.₅ from interface 2", "bonds_angstrom": {"Si47": 2.353, "Si43": 2.366, "Si66": 2.494}, "bond_angles_degrees": [99, 100, 104], "iao_charge": 0.01, "size_check_eV": 0.02}, {"atom": "Ge79", "which": "2.1 Å from the defect's centre", "place": "6.4 Å into the Si₀.₅Ge₀.₅ from interface 1", "bonds_angstrom": {"Si83": 2.42, "Ge89": 2.454, "Si68": 2.472}, "bond_angles_degrees": [99, 99, 103], "iao_charge": -0.17, "Ge 2p shift, eV": {"HSE06": -0.81, "r²SCAN": -0.82, "PBEsol": -0.74}, "parts_of_PBEsol's_shift_eV": {"initial_state": -0.54, "final_state": -0.2}, "change_eV": {"HSE06": -0.8, "r²SCAN": -0.82, "PBEsol": -0.73}, "parts_of_PBEsol's_change_eV": {"initial_state": -0.54, "final_state": -0.19}, "size_check_eV": -0.01}], "near_atoms_angstrom": {"Si59": [1.31, 0.43, -1.32], "Si54": [-1.36, -0.43, -1.36], "Ge74": [-0.49, 1.48, 1.32], "Ge79": [0.51, -1.47, 1.37], "Si66": [-3.33, -1.06, 0.04], "Ge69": [3.36, 1.13, 0.05], "Si68": [1.24, -3.47, 0.12], "Si67": [-1.19, 3.5, 0.1], "Si49": [2.38, -1.19, -2.68], "Si47": [-2.39, 1.19, -2.71], "Si43": [-1.23, -2.35, -2.74], "Ge44": [1.21, 2.41, -2.7], "Si83": [-1.11, -2.35, 2.92], "Ge87": [-2.4, 1.22, 2.86], "Ge84": [1.17, 2.45, 2.85], "Ge89": [2.42, -1.22, 2.88], "Ge58": [-0.53, -4.16, -1.34]}, "PBEsol's initial-state changes of the near atoms' lines, with no hole, eV": {"Si59 2p": 0.23, "Si54 2p": 0.2, "Ge74 2p": -0.51, "Ge79 2p": -0.54, "Si66 2p": 0.1, "Ge69 2p": -0.1, "Si68 2p": -0.14, "Si67 2p": -0.13, "Si49 2p": -0.21, "Si47 2p": -0.22, "Si43 2p": -0.22, "Ge44 2p": -0.23, "Si83 2p": -0.34, "Ge87 2p": -0.35, "Ge84 2p": -0.33, "Ge89 2p": -0.33, "Ge58 2p": -0.2}}, {"charge": "−2", "net_spin_moment_mu_B": 0, "Fermi levels at which our DFT code's HSE06 has it lowest of the charges that stayed at the defect, in eV over the valence edge of Si₀.₅Ge₀.₅ where that layer comes nearest, in a gap of 0.73 eV": [0.47, 0.73], "place": "7.8 Å into the Si₀.₅Ge₀.₅ from interface 1", "new_bonds_angstrom": {"Si54–Si59": 2.6, "Si59–Ge74": 2.69, "Si59–Ge79": 2.66}, "atoms_with_a_hole": [{"atom": "Ge74", "which": "2.1 Å from the defect's centre", "place": "6.6 Å into the Si₀.₅Ge₀.₅ from interface 1", "bonds_angstrom": {"Si67": 2.392, "Ge84": 2.45, "Ge87": 2.518, "Si59": 2.694}, "iao_charge": -0.13, "Ge 2p shift, eV": {"HSE06": -0.9, "r²SCAN": -0.88, "PBEsol": -0.78}, "parts_of_PBEsol's_shift_eV": {"initial_state": -0.67, "final_state": -0.11}, "change_eV": {"HSE06": -0.9, "r²SCAN": -0.89, "PBEsol": -0.78}, "parts_of_PBEsol's_change_eV": {"initial_state": -0.68, "final_state": -0.1}, "size_check_eV": 0.02}, {"atom": "Si54", "which": "2.1 Å from the defect's centre", "place": "7.7 Å into the Si₀.₅Ge₀.₅ from interface 2", "bonds_angstrom": {"Si47": 2.339, "Si43": 2.346, "Si66": 2.43, "Si59": 2.603}, "iao_charge": -0.06, "Si 2p shift, eV": {"HSE06": -0.78, "r²SCAN": -0.77, "PBEsol": -0.66}, "parts_of_PBEsol's_shift_eV": {"initial_state": -0.53, "final_state": -0.13}, "change_eV": {"HSE06": -0.72, "r²SCAN": -0.7, "PBEsol": -0.59}, "parts_of_PBEsol's_change_eV": {"initial_state": -0.43, "final_state": -0.16}, "size_check_eV": 0.02}, {"atom": "Ge79", "which": "2.1 Å from the defect's centre", "place": "6.6 Å into the Si₀.₅Ge₀.₅ from interface 1", "bonds_angstrom": {"Si68": 2.395, "Ge89": 2.451, "Si83": 2.47, "Si59": 2.657}, "iao_charge": -0.15, "Ge 2p shift, eV": {"HSE06": -0.88, "r²SCAN": -0.86, "PBEsol": -0.76}, "parts_of_PBEsol's_shift_eV": {"initial_state": -0.67, "final_state": -0.09}, "change_eV": {"HSE06": -0.87, "r²SCAN": -0.85, "PBEsol": -0.75}, "parts_of_PBEsol's_change_eV": {"initial_state": -0.67, "final_state": -0.08}, "size_check_eV": -0.02}], "near_atoms_angstrom": {"Si59": [0.91, 0.24, -0.72], "Ge74": [-0.37, 1.69, 1.15], "Si54": [-1.51, -0.49, -1.38], "Ge79": [0.72, -1.58, 1.2], "Si49": [2.2, -1.12, -2.44], "Ge69": [3.35, 1.1, 0.08], "Ge44": [1.15, 2.22, -2.49], "Si66": [-3.41, -1.07, 0.0], "Ge87": [-2.28, 1.22, 2.72], "Si83": [-1.04, -2.3, 2.79], "Si67": [-1.21, 3.65, 0.06], "Si68": [1.3, -3.62, 0.09], "Si47": [-2.46, 1.18, -2.72], "Si43": [-1.29, -2.38, -2.75], "Ge84": [1.23, 2.49, 2.82], "Ge89": [2.5, -1.23, 2.85], "Ge73": [-2.93, -2.9, 1.46]}, "PBEsol's initial-state changes of the near atoms' lines, with no hole, eV": {"Si59 2p": 0.37, "Ge74 2p": -0.68, "Si54 2p": -0.43, "Ge79 2p": -0.67, "Si49 2p": -0.38, "Ge69 2p": -0.62, "Ge44 2p": -0.64, "Si66 2p": -0.18, "Ge87 2p": -0.37, "Si83 2p": -0.28, "Si67 2p": -0.48, "Si68 2p": -0.5, "Si47 2p": -0.47, "Si43 2p": -0.49, "Ge84 2p": -0.51, "Ge89 2p": -0.49, "Ge73 2p": -0.35}}], "agreement_of_the_functionals_on_the_changes": {"margin": 0.1, "all methods": {"on_each_atom's_sign": {"agree": 6, "disagree": 0, "too_close_to_tell": 2}, "on_each_pair's_order": {"agree": 19, "disagree": 0, "too_close_to_tell": 9}}, "r²SCAN against HSE06": {"on_each_atom's_sign": {"agree": 6, "disagree": 0, "too_close_to_tell": 2}, "on_each_pair's_order": {"agree": 20, "disagree": 0, "too_close_to_tell": 8}, "mean_difference": -0.0425, "mean_absolute_difference_as_percent_of_the_mean_size": 10.3, "mean_absolute_difference_in_changes_between_atoms_as_percent_of_their_mean_size": 16.2}, "PBEsol against HSE06": {"on_each_atom's_sign": {"agree": 6, "disagree": 0, "too_close_to_tell": 2}, "on_each_pair's_order": {"agree": 19, "disagree": 0, "too_close_to_tell": 9}, "mean_difference": 0.0138, "mean_absolute_difference_as_percent_of_the_mean_size": 21.3, "mean_absolute_difference_in_changes_between_atoms_as_percent_of_their_mean_size": 30.5}}, "median minutes for one hole on 32 CPUs, with each functional starting from the last one's orbitals": {"PBEsol": 5.7, "r²SCAN": 8.6, "HSE06": 46.2}, "run_times": ["single points of the ground state in VASP, in PBEsol, then r²SCAN, then HSE06, 4 runs (239 to 240 atoms): 4,294 to 13,037 s each on 32 vCPUs (AMD EPYC, Intel Xeon).", "single points with a core hole in VASP, in PBEsol, then r²SCAN, then HSE06, 15 runs (239 to 240 atoms): 2,484 to 7,311 s each on 32 vCPUs (AMD EPYC, Intel Xeon).", "single points with a core hole in VASP, in PBEsol, then r²SCAN, 3 runs (239 atoms): 1,037 to 3,214 s each on 32 vCPUs (AMD EPYC, Intel Xeon)."]}